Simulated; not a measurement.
{"formula": "Ti5Au6Al", "space_group": "Immm", "property": "electric field gradients and quadrupole couplings", "method": {"name": "r²SCAN", "program": "dft", "known_error": "These runs use the DFT code's usual PAW data, as the ground state did."}, "notes": ["The gradients are for atoms at rest. Vzz is the tensor's principal value of largest size. A coupling is the size of eQVzz/h, for the isotope's tabulated quadrupole moment Q (Stone, IAEA, INDC(NDS)-0833, 2021). A site's number counts its element's sites in the structure's order.", "Spin–orbit coupling is left out, which can move the gradients at and beside Au. In our tests it moved some heavy elements' by next to nothing, and Bi's in Bi₂Se₃ by over half.", "The gradients are those of the magnetic state, whose order, uneven filling of the orbitals or slight distortion can give a site a gradient or an asymmetry that the structure's symmetry forbids. Where it makes a site's atoms differ, the largest is given. An NQR line leaves out the hyperfine field of that order, which would split it.", "The remaining notes are on the crystal's structure and ground state.", "r²SCAN can give a metal moments that are too large, or that the real one lacks, and can choose the wrong order."], "caution": "Some of these results are doubtful; see the notes after them.", "structure": {"cell": {"a": 4.459, "b": 6.823, "c": 13.322}, "sites": [["Ti", "2a", 0, 0, 0], ["Ti", "4i", 0, 0, 0.3101], ["Ti", "4j", 0.5, 0, 0.1595], ["Au", "4h", 0, 0.2231, 0.5], ["Au", "8l", 0, 0.2762, 0.1557], ["Al", "2d", 0.5, 0, 0.5]], "relaxed_in": "r²SCAN", "starting_structure": "a calculated one from the Alexandria database"}, "values": {"sites": {"Ti1": {"Vzz_1e21_V_per_m2": 2.12, "asymmetry": 0.21, "isotope": "49Ti", "quadrupole_coupling_size_MHz": 12.7, "highest_NQR_line_MHz": 2.71}, "Ti2": {"Vzz_1e21_V_per_m2": -2.24, "asymmetry": 0.04, "isotope": "49Ti", "quadrupole_coupling_size_MHz": 13.4, "highest_NQR_line_MHz": 2.87}, "Ti3": {"Vzz_1e21_V_per_m2": 0.82, "asymmetry": 0.18, "isotope": "49Ti", "quadrupole_coupling_size_MHz": 4.9, "highest_NQR_line_MHz": 1.05}, "Au1": {"Vzz_1e21_V_per_m2": 3.88, "asymmetry": 0.15, "Vzz_axis": "along a", "isotope": "197Au", "quadrupole_coupling_size_MHz": 51.3, "highest_NQR_line_MHz": 25.8}, "Au2": {"Vzz_1e21_V_per_m2": -8.61, "asymmetry": 0.09, "Vzz_axis": "at 64° to its shortest bond (to Al)", "isotope": "197Au", "quadrupole_coupling_size_MHz": 114, "highest_NQR_line_MHz": 57.0}, "Al": {"Vzz_1e21_V_per_m2": -0.77, "asymmetry": 0.73, "isotope": "27Al", "quadrupole_coupling_size_MHz": 2.74, "highest_NQR_line_MHz": 0.757}}}, "ground_state": {"method": "r²SCAN", "program": "dft", "energy_above_hull_meV_per_atom": 49, "magnetic_order": "ferromagnetic", "kind_of_order_is_decided_in_this_method": false}, "notes_on_the_results": {"notes": ["By Löwdin's projections in the DFT code, Au1's d orbitals hold 9.59 electrons, and dxy + dx²−y² − (dxz + dyz)/2 − dz² is +0.01, with z along the axis of Vzz; Au2's d orbitals hold 9.57 electrons, and dxy + dx²−y² − (dxz + dyz)/2 − dz² is +0.02, with z along the axis of Vzz. These counts move charge from anions to cations, so they compare only between sites with like neighbours, and to about 0.03 electron. A positive imbalance makes Vzz more positive, but uneven p orbitals, which aren't counted, often outweigh it.", "The gradient at Au1 and Au2 is less sure than the known error says. Those of linear gold(I) were 11 to 38% too small, and those of square-planar gold(III) up to 1.9 mm/s off, most of all where the measured one is near zero.", "At Ti1, Ti2, Ti3 and Al, a coarser mesh of k-points may change the gradient by up to a quarter, or by 0.04 × 10²¹ V/m² where it is small.", "The remaining notes are on the crystal's structure and ground state.", "The magnetic order is undecided, since the lowest states are too close to rank with confidence."]}, "run_times": {"this_property": ["r²SCAN single point with electric field gradients (12 atoms, 960 k-points, spin-polarised): 2.4 min on 16 vCPUs (Intel Xeon).", "r²SCAN single point with electric field gradients on a coarser k-mesh as a check (12 atoms, 432 k-points, spin-polarised): 86 s on 4 vCPUs (Intel Xeon).", "r²SCAN single point (12 atoms, 480 k-points, spin-polarised): 76 s on 16 vCPUs (Intel Xeon).", "Together these used 65 vCPU-minutes."]}}